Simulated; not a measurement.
{"formula": "Sr2NiRhO6", "space_group": "I4/m", "property": "dielectric response", "method": {"name": "r²SCAN+U (U = 2.4 eV on Ni) finite displacements for the vibrations and the Born charges, by forces and Berry phases, and PBEsol+U (U = 6.2 eV on Ni and 3.5 eV on Rh) perturbation theory for the electronic permittivity, at 0 K, in its magnetic order and averaged over that order's domains", "program": "dft", "known_error": "In our tests on magnetic insulators, nearly all with a U, PBEsol's electronic permittivity on its own structures was typically 17% above the measured one (17 crystals, whose mean errors ran from 5 to 40%), and in CrN, where it stood in as it does here, both permittivities were about 35% above those of one measured film, but no tested crystal had a moment on a 4d or 5d metal."}, "notes": ["The indices and the reflectance, at normal incidence, hold well below the gap and above the vibrations, and the polarisability is by Clausius and Mossotti's relation. A single permittivity is a mean over directions, and the single index and the reflectance follow from the mean electronic permittivity. The principal indices are listed lowest first, and the birefringence is their spread.", "Tensors have x along a and y in the plane of a and b, and a Born tensor is that of the atom at its site's listed position, with a row for each direction of the field. An element's sites are numbered in the structure's order.", "The listed frequencies are harmonic, at Γ and transverse, with each degenerate set given once. Stability away from Γ wasn't calculated.", "The remaining notes are on the crystal's structure and ground state.", "r²SCAN+U can choose the wrong magnetic order, or give one to a crystal that really has none."], "caution": "Some of these results are doubtful; see the notes after them.", "structure": {"cell": {"a": 5.5, "c": 7.932}, "sites": [["Sr", "4d", 0, 0.5, 0.25], ["Ni", "2a", 0, 0, 0], ["Rh", "2b", 0, 0, 0.5], ["O", "4e", 0, 0, 0.257], ["O", "8h", 0.2156, 0.2962, 0]], "relaxed_in": "r²SCAN+U (U = 2.4 eV on Ni)", "starting_structure": "a calculated one from the Alexandria database"}, "values": {"static_permittivity": 26.9, "electronic_permittivity": 14.5, "ionic_permittivity": 12.4, "refractive_index": 3.81, "principal_refractive_indices": [3.804, 3.804, 3.823], "birefringence": 0.019, "reflectance_below_the_gap": 0.341, "electronic_polarisability_Å3_per_formula_unit": 23.4, "static_permittivity_tensor": [[26.7, 0, 0], [0, 26.7, 0], [0, 0, 27.4]], "electronic_permittivity_tensor": [[14.5, 0, 0], [0, 14.5, 0], [0, 0, 14.6]], "born_charges_e": [{"site": "Sr", "mean": 2.56, "tensor": [[2.51, -0.09, 0], [0.09, 2.51, 0], [0, 0, 2.65]]}, {"site": "Ni", "mean": 2.73, "tensor": [[2.69, 0.19, 0], [-0.19, 2.69, 0], [0, 0, 2.79]]}, {"site": "Rh", "mean": 7.31, "tensor": [[7.07, -0.08, 0], [0.08, 7.07, 0], [0, 0, 7.8]]}, {"site": "O1", "mean": -2.48, "tensor": [[-1.56, -0.07, 0], [0.07, -1.56, 0], [0, 0, -4.33]]}, {"site": "O2", "mean": -2.55, "tensor": [[-3.41, -1.12, 0], [-1.23, -2.42, 0], [0, 0, -1.81]]}], "infrared_active_frequencies_cm-1": [142, 167, 232, 243, 291, 347, 367, 589, 602], "permittivity_that_each_adds": [3.09, 0.54, 1.38, 1.58, 0.04, 1.52, 1.9, 0.81, 1.56], "other_optical_frequencies_cm-1": [65, 145, 150, 195, 284, 394, 398, 512, 523, 693], "highest_polar_longitudinal_frequency_cm-1": 656}, "ground_state": {"method": "r²SCAN+U", "program": "dft", "energy_above_hull_meV_per_atom": 0, "magnetic_order": "antiferromagnetic"}, "notes_on_the_results": {"notes": ["Perturbation theory here doesn't take r²SCAN with spin, so the electronic permittivity is PBEsol+U's, on the same structure. HSE06 gave no electronic permittivity. The response to a field didn't converge with the k-points of our usual mesh, and no finer one was run. So PBEsol stood in for HSE06, with a U of 6.2 eV on Ni and 3.5 eV on Rh. In our tests PBEsol+U's value was 8 to 34% above HSE06's in seven magnets, and 81% in one with a narrow gap, so it doesn't compare well with another crystal's in HSE06.", "Of the 12.4 that the ions add to the mean permittivity, 3.09 comes from the vibration at 142 cm⁻¹ (kinetic energy 59% Sr, 17% Rh and 15% O), 1.90 from that at 367 cm⁻¹ (59% O and 38% Rh) and 1.58 from that at 243 cm⁻¹ (61% Ni and 31% O). The polar vibrations' mean frequency, weighted by what each adds and taken over inverse squares, is 219 cm⁻¹.", "The lowest optical vibration's kinetic energy is 92% O, and the highest one's 100% O.", "With so narrow a gap the electronic permittivity can be far off.", "Whether it has a gap depends on its magnetic state, since it is a metal in at least one other that was tried.", "The structure's symmetry forbids piezoelectricity.", "For comparison, the crystal was relaxed again and calculated wholly in PBEsol, with a U of 6.2 eV on Ni and 3.5 eV on Rh. Its volume there is 0.8% smaller. Its gap on the k-mesh is then 0.41 eV. That gives a mean electronic permittivity of 14.57 and a static one of 28.1, with the lowest vibration at 58 cm⁻¹. That relaxation, and any run in PBEsol with phonons or Berry phases, count in this record's times, but not in its values.", "A separate calculation in HSE06, on the structure that is given, and free to go on to a finer k-mesh, gave a mean electronic permittivity of 8.14. HSE06 was usually the nearer to measurement in our tests on magnets, so this record's electronic permittivity and indices may be too high by more than its known error says. But with so narrow a gap HSE06's can be far off too.", "The remaining notes are on the crystal's structure and ground state.", "In its magnetic order, a distortion shifts atoms by up to 0.04 Å, which is averaged out in the structure that is given.", "The crystal has moments on Rh, which has no U, and in our tests on such compounds the gap in r²SCAN+U was typically a third of HSE06's.", "The ground state leaves out spin–orbit coupling, which is strong on Rh, and can change or remove the moments, and with them the order and any gap."]}, "run_times": {"this_property": ["r²SCAN+U finite-difference Γ-point phonons with their ground state (40 atoms, 90 k-points, spin-polarised): 75 min on 16 vCPUs (Intel Xeon).", "r²SCAN+U single point with Berry-phase polarisation, 37 runs (40 atoms, 140 k-points, spin-polarised): 1.7 to 8.2 min each on 16 vCPUs, summing to 2.9 h.", "HSE06 single point (40 atoms, 16 k-points, spin-polarised): 2.0 min on 16 vCPUs (Intel Xeon).", "HSE06 DFPT permittivity and Born charges with their ground state (40 atoms, 16 k-points, spin-polarised): 2.9 h on 32 vCPUs (Intel Xeon).", "PBEsol+U single point, 9 runs (40 atoms, spin-polarised): from 9 s (24 k-points) to 44 s (90 k-points) on 16 vCPUs, summing to 2.8 min.", "PBEsol+U search for the lowest filling of the orbitals (40 atoms, 6 k-points, spin-polarised, light settings): 55 s on 4 vCPUs (AMD EPYC).", "PBEsol+U single point with band energies, 6 runs (40 atoms, 90 k-points, spin-polarised): from 28 s (bands at 15 k-points) to 2.2 min (bands at 105 k-points) on 16 vCPUs, summing to 6.7 min.", "PBEsol+U DFPT permittivity and Born charges with their ground state (40 atoms, 90 k-points, further k-points of its own for the field's response, spin-polarised): 21 min on 16 vCPUs (Intel Xeon).", "PBEsol+U relaxation (40 atoms, 54 k-points, spin-polarised, 7 steps): 49 s on 16 vCPUs (AMD EPYC).", "PBEsol+U DFPT Γ-point phonons, permittivity and Born charges with their ground state (40 atoms, 90 k-points, further k-points of its own for the field's response, spin-polarised): 49 min on 16 vCPUs (Intel Xeon).", "Together these used 181 vCPU-hours."]}}